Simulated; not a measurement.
{"formula": "CaCrO3", "space_group": "Pnma", "property": "magnetic ordering temperature, exchange couplings and magnons", "method": {"name": "r²SCAN+U (U = 1 eV on Cr) fit to collinear orders' energies, with a classical Monte Carlo", "program": "The DFT code and UppASD 6.0.2", "known_error": "On oxides and fluorides with a U it was mostly too low, and came within a quarter of the measured ordering temperature for 7 of 9 in our first test but only 1 of 11 in a second, where it gave 0.1 to 2 times the measured one, and it was far too high for a ferromagnetic iodide."}, "notes": ["These values belong to the calculated collinear order, which may well not be the real one, and another order would have others.", "The couplings are from the energies of collinear orders, with the relaxed crystal held. 20 runs were made, in cells of up to 40 atoms. The k-meshes have 48 to 96 points.", "The magnons are from linear spin-wave theory without anisotropy.", "The Curie–Weiss temperature is much rougher than an ordering temperature, and can have the wrong sign where couplings compete.", "A coupling's neighbours are the number of such pairs that an atom of its first site has, on average.", "With the same couplings, quantum spins S would have mean-field and Curie–Weiss temperatures (S + 1)/S times as large as these classical ones.", "With a U the couplings and magnons may still be too strong. Classical spins order too low, which can hide that in the temperature.", "The remaining notes are on the crystal's structure and ground state.", "r²SCAN+U can choose the wrong magnetic order, or give one to a crystal that really has none."], "caution": "Some of these results are doubtful; see the notes after them.", "structure": {"cell": {"a": 5.377, "b": 7.401, "c": 5.272}, "sites": [["Ca", "4c", 0.0399, 0.25, 0.4931], ["Cr", "4a", 0, 0, 0], ["O", "4c", 0.4861, 0.25, 0.5682], ["O", "8d", 0.2065, 0.536, 0.7177]], "relaxed_in": "r²SCAN+U (U = 1 eV on Cr)", "starting_structure": "a calculated one from the Materials Project"}, "values": {"neel_temperature_K": 80, "mean_field_temperature_K": 132, "curie_weiss_temperature_K": -45, "model_keeps_the_order": true, "magnon_bandwidth_meV": 38, "fastest_magnon_speed_km_per_s": 16, "slowest_magnon_speed_km_per_s": 5.9, "mean_spins_with_what_they_induce_μB": {"Cr": 2.0}, "chief_couplings": [{"pair": "Cr–Cr", "distance_Å": 3.7, "neighbours": 2, "spins": "opposed", "J_meV": -12.3}, {"pair": "Cr–Cr", "distance_Å": 3.76, "neighbours": 4, "spins": "opposed", "J_meV": 0.45}, {"pair": "Cr–Cr", "distance_Å": 5.28, "neighbours": 4, "spins": "parallel", "J_meV": 1.8}, {"pair": "Cr–Cr", "distance_Å": 5.28, "neighbours": 4, "spins": "parallel", "J_meV": 1.0}]}, "measured": ["The measured magnetic order is antiferromagnetic, in a C-type pattern, at 3.5 K, by neutron diffraction, on a powder (Komarek et al., arXiv:0804.1071, 2008).", "The measured Néel temperature is 90 K, by susceptibility and neutron diffraction, on a powder (Komarek et al., arXiv:0804.1071, 2008).", "A real order can be non-collinear, or repeat over a longer distance than any of the few arrangements that are calculated.", "Measured: Néel temperature 90 K (perovskite).", "Measured: Néel temperature 90 K (orthorhombic perovskite, approximate)."], "ground_state": {"method": "r²SCAN+U", "program": "dft", "energy_above_hull_meV_per_atom": 46, "magnetic_order": "antiferromagnetic"}, "notes_on_the_results": {"notes": ["They are fitted to E = −Σ J e·e over pairs of unit vectors, so a positive J favours parallel spins. There are 7 couplings, out to 6.4 Å, which take in those of longer bonds. Of the couplings, 3 are too small to tell from none, and taken as none. The fit misses the energies by 1.1 meV per spin, where those energies span 36 meV per spin. So large a misfit could hide weak couplings that matter, so the results are rough.", "All of one atom's couplings add up to: Cr +34.1 meV. In such a sum each counts as positive where it favours this order. In the model, parallel spins lie 23 meV per spin above this order, with the structure held.", "In the model this order is stable against every small turn, so no spiral, canting or other order lies lower.", "The remaining notes are on the crystal's structure and ground state.", "In our tests on oxides of tetravalent or pentavalent Cr, so narrow a gap in r²SCAN with a U was typically a quarter of HSE06's. So it may be several times too narrow, though the only one that we could set against measurement was too wide."]}, "run_times": {"this_property": ["r²SCAN+U single point, 19 runs (spin-polarised): from 11 s (20 atoms, 96 k-points) to 2.1 min (40 atoms, 50 k-points) on 16 vCPUs, summing to 20 min.", "r²SCAN+U single point (20 atoms, 96 k-points, spin-polarised): 48 s on 4 vCPUs (Intel Xeon).", "UppASD, classical Heisenberg Monte Carlo temperature scan with the model's ground state and spin waves (4 spins and 28 couplings per cell, supercells of some thousands of spins): 17 s on 16 vCPUs (AMD EPYC).", "Together these used 5.3 vCPU-hours."]}}